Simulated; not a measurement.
{"formula": "Ca2PtGa7", "space_group": "P-4m2", "property": "plasma frequency and Fermi velocity", "method": {"name": "r²SCAN", "program": "The DFT code and BoltzTraP2 26.3.1", "known_error": "In our tests on 28 metals, its plasma frequencies missed the measured ones by 13% in the median and were mostly too high, most of all in the magnets Fe and FeSn, at 1.7 and 2.6 times the measured."}, "notes": ["BoltzTraP2 interpolated the bands from 693 irreducible k-points. The sums over the Fermi surface are at 300 K, without spin–orbit coupling. The plasma frequency is Drude's, unscreened. All electrons are taken to have one mean free path λ, which isn't calculated. Correlations that make electrons heavier are left out."], "structure": {"cell": {"a": 4.201, "c": 10.895}, "sites": [["Ca", "2g", 0, 0.5, 0.2391], ["Pt", "1a", 0, 0, 0], ["Ga", "1b", 0.5, 0.5, 0], ["Ga", "1c", 0.5, 0.5, 0.5], ["Ga", "1d", 0, 0, 0.5], ["Ga", "2g", 0, 0.5, 0.6403], ["Ga", "2g", 0, 0.5, 0.8675]], "relaxed_in": "r²SCAN", "starting_structure": "a calculated one from the Alexandria database"}, "values": {"plasma_frequency_eV": 5.06, "rms_fermi_velocity_1e5_m_per_s": 8.5, "resistivity_times_mean_free_path_1e-16_ohm_m2": 17.1, "lowest_plasma_frequency_eV": 3.11, "highest_plasma_frequency_eV": 5.8, "resistivity_times_mean_free_path_along_best_axis_1e-16_ohm_m2": 13.4, "resistivity_times_mean_free_path_along_worst_axis_1e-16_ohm_m2": 37.4}, "ground_state": {"method": "r²SCAN", "program": "dft", "energy_above_hull_meV_per_atom": 39, "magnetic_order": "none"}, "notes_on_the_results": {"notes": ["The plasma frequency is 5.80 eV in the ab plane and 3.11 along c, with a root mean square of 5.06. On their own k-mesh, these sums have 0.26 states per eV and atom at the Fermi level.", "The resistivity times λ is 13.4 × 10⁻¹⁶ Ω m² in the ab plane and 37.4 along c, with a harmonic mean of 17.1."]}, "run_times": {"this_property": ["r²SCAN single point with band energies (10 atoms, 256 k-points, bands at 50 k-points): 35 s on 4 vCPUs (Intel Xeon).", "r²SCAN single point with band energies, 6 runs (10 atoms, 256 k-points): from 18 s (bands at 115 k-points) to 84 s (bands at 693 k-points) on 16 vCPUs, summing to 4.7 min.", "BoltzTraP2, band interpolation and Boltzmann transport, 4 runs (10 atoms, 5 bands): from 7 s (50 irreducible k-points) to 9 s (693 irreducible k-points) on 4 vCPUs (Intel Xeon), summing to 30 s.", "Together these used 79 vCPU-minutes."]}}